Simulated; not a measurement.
{"step": "CH2CHO* → CH2CH* + O*", "face": "Mo(110)", "about": "Part of a network of reactions for the thermal atomic layer deposition of Mo on itself. The slab was cut from the crystal at rev-vdW-DF2's lattice (a = 3.149 Å), and is 6.7 Å thick, with its lowest 50% of atoms held. In rev-vdW-DF2's tests of this slab with Cl, CO and an adatom, a finer k-mesh than the energies' moved an energy of adsorption by up to 0.03 eV (1.5%), a wider cell (where the site was the same) by 0.02 eV (0.8%), and more held layers by 0.02 eV (0.9%), where the percentages are of those energies' mean size. ", "method": "Plane-wave PAW DFT in our DFT code. rev-vdW-DF2 made the structures and vibrations, from starts that learned potentials proposed, and r²SCAN+rVV10, optB88-vdW and RPBE are single points on those structures. optB88-vdW is close kin to rev-vdW-DF2, so their agreement shows little, and RPBE has no dispersion, so it binds large fragments too weakly. A star marks what is adsorbed. Each fragment is alone in its cell on a clean face, where a film that grows is crowded and rough. Energies are electronic, with no zero-point energy unless they say so. The slab is Mo64, with its lowest 32 atoms held, in a cell of 1.12 nm² by 22.5 Å, with a dipole correction. Its k-mesh is 2×2 shifted for structures and 3×3 for energies, which are extrapolated from a Gaussian smearing of 0.2 eV. Each energy had a search for lower electronic states. rev-vdW-DF2's also tested for a magnet, and the other methods have spin only where it found one. Wavenumbers are with the slab held still, so by the reduced mass the stretch of a bond to one of its atoms is too low, by up to about half where that atom is much the lighter. Reactants and products are each at their lowest found, and apart, from runs that aren't among those timed here. Atoms count as bonded within 1.22 times the sum of their covalent radii plus 0.1 Å, and hollows of different stacking aren't told apart.", "search": "The learned potential PET-MAD began 18 scans and 40 guesses with the bonds half made, and refined the lowest, which it also tried at 24 other places. Another learned potential climbed from 32 copies of the lowest tops. DFT tried 4 of the lowest paths, and a lower one may exist. Moves between sites and conformers are taken to be faster than the step. One calculator jumped between all these structures, which is the likely cause of any warning on its trajectory's energy.", "known_errors": ["Against 15 barriers of small molecules on Ru, Rh, Ir and NiAl, derived from measurements (three are those of functionals that match molecular beams, one of them RPBE), the mean absolute error was 0.41 eV (46% of the mean size) in rev-vdW-DF2, 0.50 (55%) in r²SCAN+rVV10, 0.35 (39%) in optB88-vdW and 0.16 (18%) in RPBE. On average rev-vdW-DF2 put the 7 from the gas 0.56 eV (77%) too low, the 5 splittings on the surface 0.29 eV (31%) too low and the 3 recombinations 0.28 eV (22%) too high. In rev-vdW-DF2, 29 differences between them of over 0.2 eV (0.87 on average) were 58% off, and 86% had the right sign. So rev-vdW-DF2 missed our pass mark (0.2 eV and 25%, with differences under 50% off and 85% right in sign). RPBE met it. Trends between faces are barely tested. No measured case had a halogen, a precursor or a large ligand, or was on Mo or a silicide.", "A random 162 steps were searched again on PET-MAD alone, about three times as hard and from another seed. In rev-vdW-DF2 its top was over 0.1 eV lower (about 14% of a typical barrier) in 24, and that much higher in 11. Only 10 of the lower ones were converged saddles that lead to the products, and those were at most 0.5 eV lower.", "As a test of the program alone, VASP made r²SCAN+rVV10 single points on the same structures for 1099 steps of smaller fragments without spin. Its barriers differed from our DFT code's by a mean 0.004 eV (0.6% of their mean size), and by at most 0.03."], "outcome": "The top is a saddle that was converged on DFT's forces, with a negative curvature along its mode. DFT relaxations from its two sides gave the structures before and after it. Those could stop at 0.05 eV/Å, so either may be a shelf and no true minimum.", "top_above_the_reactants_eV": {"rev-vdW-DF2": 0.55, "r²SCAN+rVV10": 0.55, "optB88-vdW": 0.53, "RPBE": 0.61, "range": "0.08 eV, 14% of their mean size (0.02 eV without RPBE)"}, "reaction_energy_eV": {"rev-vdW-DF2": -1.64, "r²SCAN+rVV10": -1.77, "optB88-vdW": -1.63, "RPBE": -1.57, "range": "0.20 eV, 12% of their mean size (0.14 eV without RPBE)", "signs": "agree"}, "rates": {"about": "By transition-state theory, at kT/h over the highest in free energy of the top and the two sides, with no tunnelling, diffusion or count of equivalent paths. Where two fragments meet, a constant is per site, and is to be multiplied by both coverages. The adsorbate's atoms vibrate harmonically on a rigid slab, with imaginary modes and those under 50 cm⁻¹ raised to that, which understates the entropy of what is loosely bound.", "°C": [200, 300, 400], "forward": {"rev-vdW-DF2_zero_point_change_to_the_top_eV": -0.08, "rev-vdW-DF2_prefactor_over_the_top_at_300_°C_per_s": "8.1e+12", "log10_rate_constant_per_s": {"rev-vdW-DF2": [7.8, 8.7, 9.4], "r²SCAN+rVV10": [7.8, 8.8, 9.4], "optB88-vdW": [8.1, 9.0, 9.6], "RPBE": [7.1, 8.2, 9.0], "range": [1.0, 0.8, 0.6], "range_without_RPBE": [0.3, 0.3, 0.2]}}, "backward": {"rev-vdW-DF2_zero_point_change_to_the_top_eV": 0.02, "rev-vdW-DF2_prefactor_over_the_top_at_300_°C_per_s": "8.5e+12", "log10_rate_constant_per_s": {"rev-vdW-DF2": [-10.6, -6.5, -3.6], "r²SCAN+rVV10": [-12.0, -7.6, -4.5], "optB88-vdW": [-10.2, -6.2, -3.3], "RPBE": [-10.5, -6.4, -3.5], "range": [1.8, 1.4, 1.2], "range_without_RPBE": [1.8, 1.4, 1.2]}}}, "in_rev-vdW-DF2": {"apart": {"CH2CHO*": "C to 2 Mo (×2); H to 1 Mo; O to 2 Mo", "CH2CH*": "C to 3 Mo; C to 2 Mo; H to 1 Mo", "O*": "O to 3 Mo"}, "along_the_path": {"before": {"eV_against_the_top_on_the_structures_mesh": -0.45, "parting_C4–O6_Å": 1.39, "bonded": "C to 2 Mo; C to 1 Mo; O to 2 Mo"}, "top": {"eV_against_the_top_on_the_structures_mesh": 0.0, "parting_C4–O6_Å": 1.7, "bonded": "C to 2 Mo (×2); O to 3 Mo"}, "after": {"eV_against_the_top_on_the_structures_mesh": -1.43, "parting_C4–O6_Å": 2.69, "bonded": "C to 2 Mo (×2); H to 1 Mo; O to 3 Mo"}}, "at_the_top": {"bonds_to_the_slab_Å": {"C1–Mo(s)": [2.21, 2.53], "C4–Mo(s)": [2.22, 2.46], "O6–Mo(s)": [2.09, 2.18, 2.26]}, "own_bonds_Å": {"C1–H2": 1.12, "C1–H3": 1.1, "C1–C4": 1.5, "C4–H5": 1.1, "C4–O6": 1.7}, "bader_charge_e": -1.43, "bader_charges_e": {"C1": -0.37, "H2": 0.0, "H3": 0.03, "C4": -0.14, "H5": 0.06, "O6": -1.02}, "work_function_eV": {"clean": 4.84, "with_it": 4.55}, "d_band_centre_of_the_bonded_atoms_when_clean_eV": -0.21, "largest_move_of_a_slab_atom_Å": 0.13, "wavenumbers_cm-1": "378i 182 207 261 299 408 421 470 560 892 916 966 1042 1151 1312 2731 2923 2968", "structure_Å": "C1 0.00 0.00 1.96; H2 -1.05 0.34 2.17; H3 0.28 -0.74 2.73; C4 0.88 1.21 1.83; H5 1.19 1.72 2.75; O6 2.42 0.63 1.40; Mo(s) -1.65 -0.34 0.08; Mo(s) 0.99 -0.50 0.06; Mo(s) 0.08 2.28 0.05; Mo(s) 2.84 2.19 0.07; Mo(s) 3.77 -0.43 0.06"}}, "run_times": ["a search for a fragment's poses with the learned potential PET-MAD (70 atoms): 243 s on 16 vCPUs (AMD EPYC).", "a search for a step's saddles with the learned potential PET-MAD (70 atoms): 264 s on 16 vCPUs (AMD EPYC).", "rev-vdW-DF2 search for a saddle and its ends in our DFT code, with the learned potential PET-MAD choosing the steps, 2 runs (70 atoms): 501 to 1,345 s each on 16 vCPUs (AMD EPYC).", "rev-vdW-DF2 relaxation of a slab in our DFT code (64 atoms): 29 s on 16 vCPUs (AMD EPYC).", "rev-vdW-DF2 single point on a slab in our DFT code, with a search for lower electronic states, 3 runs (64 to 70 atoms): 19 to 359 s each on 16 vCPUs (AMD EPYC).", "r²SCAN+rVV10 single point on a slab in our DFT code, with a search for lower electronic states, 2 runs (64 to 70 atoms): 123 to 128 s each on 16 vCPUs (AMD EPYC).", "optB88-vdW single point on a slab in our DFT code, with a search for lower electronic states, 2 runs (64 to 70 atoms): 37 to 72 s each on 16 vCPUs (AMD EPYC).", "RPBE single point on a slab in our DFT code, with a search for lower electronic states, 2 runs (64 to 70 atoms): 32 to 42 s each on 16 vCPUs (AMD EPYC).", "searches for saddles and their ends with a learned potential, and not DFT (70 atoms): 18 s on one shared H100.", "rev-vdW-DF2 force constants of an adsorbate by finite differences in our DFT code (70 atoms): 622 s on 16 vCPUs (AMD EPYC)."]}